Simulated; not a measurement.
{"formula": "PbCuOsO5", "space_group": "C2/c", "property": "relaxed structure and formation energy", "method": {"name": "r²SCAN+U (U = 3 eV on Cu)", "program": "dft", "known_error": "On oxides, oxysalts and halides of mono- and divalent Cu in our tests, each left out of the fit of its elements' energies, it missed measured formation enthalpies by 0.02 eV per atom on average. Its competing phases and elements may have used any of our builds. Put on one zero, their energies agreed within 0.13 meV per atom in nine of ten, but about one magnetic run in fifty ended in another state."}, "notes": ["The values with spin–orbit coupling rest on a further run, with no atom moved and the spins started along c. All the others leave it out. In our tests on four compounds of Pb, formation energies lay 0.12 eV per atom below measured enthalpies on average without the coupling, and 0.03 below with it.", "The hull is built from a list of measured and predicted phases of these elements, in the same method. Most of those were relaxed by a learned potential and then loosely by DFT, which in a few left the potential's cell as it was.", "The energies of the metals with a U, and of O₂, F₂ and Cl₂, each have a shift that is fitted to measured formation enthalpies.", "A label such as O1 counts that element's sites, in the structure's order.", "The formation energy is relative to fcc Pb, Cu's fitted energy, hcp Os and O₂'s fitted energy.", "Our list of phases has no other structure of this formula, so none was compared.", "r²SCAN+U can choose the wrong magnetic order, or give one to a crystal that really has none."], "caution": "Some of these results are doubtful; see the notes after them.", "values": {"formation_energy_eV_per_atom": -1.127, "energy_above_hull_meV_per_atom": 49, "band_gap_eV": 0.0, "states_at_fermi_level_per_eV_per_atom": 0.06, "unenhanced_sommerfeld_coefficient_mJ_per_K2_per_mol_of_atoms": 0.14, "density_g_per_cm3": 8.27, "volume_Å3_per_atom": 13.57, "magnetic_order": "antiferromagnetic", "kind_of_order_is_decided_in_this_method": true, "net_moment_μB_per_formula_unit": 0.0, "formation_energy_with_spin_orbit_eV_per_atom": -1.089, "band_gap_with_spin_orbit_eV": 0.0, "states_at_fermi_level_with_spin_orbit_per_eV_per_atom": 0.1, "dimensions_of_bonding": 3, "is_polar": false, "nearest_neighbours_Å": {"Os–O": 1.82, "Cu–O": 1.94, "Pb–O": 2.42}, "neighbours": {"Pb": "7 O at 2.42 to 2.63 Å", "Cu": "4 O (2 at 1.94 and 2 at 1.97 Å) [CuO₄ tetrahedron, angles 93 to 114°]", "Os": "6 O (2 at 1.82 and 4 at 1.94 Å) [OsO₆ octahedron, angles 84 to 96°]", "O1": "2 Os at 1.94 Å (145° apart) and 1 Pb at 2.42 Å", "O2": "1 Cu at 1.94 Å, 1 Os at 1.94 Å (Cu–O–Os 126°) and 2 Pb at 2.54 and 2.56 Å", "O3": "1 Os at 1.82 Å, 1 Cu at 1.97 Å (Os–O–Cu 145°) and 1 Pb at 2.63 Å"}, "shortest_distances_of_other_pairs_Å": {"Cu–Os": 3.44, "Pb–Os": 3.52, "Pb–Cu": 3.56, "Os–Os": 3.7, "Cu–Cu": 3.92, "Pb–Pb": 3.97}, "lowest_mixture_of_other_formulas": [{"formula": "PbOsO4", "space_group": "P2_1/c", "share_of_atoms": 0.75, "formation_energy_eV_per_atom": -1.296, "structure_is_by_analogy": true}, {"formula": "CuO", "space_group": "C2/c", "share_of_atoms": 0.25, "formation_energy_eV_per_atom": -0.813, "structure_is_from": "the Materials Project"}], "energy_above_that_mixture_meV_per_atom": 49}, "structure": {"cell": {"a": 6.944, "b": 9.46, "c": 7.398, "beta": 116.64}, "sites": [["Pb", "4e", 0, 0.3163, 0.25], ["Cu", "4e", 0, 0.6929, 0.25], ["Os", "4a", 0, 0, 0], ["O", "4e", 0, 0.0607, 0.25], ["O", "8f", 0.0918, 0.1922, 0.5864], ["O", "8f", 0.2185, 0.45, 0.9022]], "relaxed_in": "r²SCAN+U (U = 3 eV on Cu)", "before_relaxation": {"source": "a calculated one from the Alexandria database", "space_group": "C2/c", "cell": {"a": 7.018, "b": 9.452, "c": 7.478, "beta": 116.48}, "sites": [["Pb", "4e", 0, 0.3197, 0.25], ["Cu", "4e", 0, 0.6887, 0.25], ["Os", "4a", 0, 0, 0], ["O", "4e", 0, 0.0536, 0.25], ["O", "8f", 0.0831, 0.1967, 0.5818], ["O", "8f", 0.2105, 0.4557, 0.8965]]}}, "notes_on_the_results": {"notes": ["DFT reaches this structure both by itself and after a learned potential has taken the relaxation's first steps. No distortion of lower symmetry was looked for, except any that an order of spins or orbitals brings, so the crystal may be unstable against one.", "The states at the Fermi level are averaged over about 0.1 eV. Its bands overlap so little that this average may be what gives it most of them, so they and the Sommerfeld coefficient are only rough.", "Through its 7 O, Pb shares edges with 2 Pb, 1 Cu and 4 Os, and corners with 4 Cu. Through its 4 O, Cu shares an edge with 1 Pb, and corners with 4 Pb and 4 Os. Through its 6 O, Os shares edges with 4 Pb, and corners with 4 Cu and 2 Os (Os–O–Os 145°).", "Occupations of the d shells' natural orbitals, out of 1 for each spin, with U = 3 eV on Cu: Cu, majority 0.99, 0.98, 0.97 × 2, 0.96 and minority 0.99, 0.97 × 2, 0.96, 0.80.", "It has no gap, as the valence and conduction bands overlap, by at least 0.07 eV.", "With spin–orbit coupling it has no gap, as the valence and conduction bands overlap by at least 0.10 eV. Without it there is none, as they overlap by at least 0.07 eV. The two overlaps come from different k-points, so a change in them needn't all be the coupling's.", "The crystal comes out as a metal with its U, which suits insulators: a U favours moments, and an order of charges or orbitals that would open a gap can be missed."]}, "run_times": {"relaxation_and_ground_state": ["The learned potential PET-MAD, first guess at the structure, which DFT may not use (16 atoms): 19 s on 4 vCPUs (AMD EPYC).", "r²SCAN+U single point, 3 runs (16 atoms): from 27 s (144 k-points, light settings) to 42 s (45 k-points, spin-polarised) on 4 vCPUs (Intel Xeon), summing to 1.9 min.", "r²SCAN+U single point, 13 runs (spin-polarised): from 16 s (16 atoms, 144 k-points, light settings) to 99 s (32 atoms, 240 k-points) on 16 vCPUs, summing to 7.8 min.", "r²SCAN+U relaxation, 4 runs (spin-polarised): from 29 s (16 atoms, 180 k-points, 2 steps) to 2.1 min (32 atoms, 240 k-points, 7 steps) on 16 vCPUs, summing to 5.1 min.", "r²SCAN+U single point with band energies, 2 runs (32 atoms, 240 k-points, spin-polarised): 1.8 min (bands at 31 k-points) and 4.4 min (bands at 176 k-points) on 16 vCPUs (Intel Xeon).", "r²SCAN+U single point with density of states (32 atoms, 48 k-points, 384-point k-mesh for the density of states, spin-polarised): 2.2 min on 16 vCPUs (Intel Xeon).", "r²SCAN+U+SOC single point with density of states (32 atoms, 48 k-points, 384-point k-mesh for the density of states): 5.8 min on 16 vCPUs (Intel Xeon).", "r²SCAN+U+SOC single point with band energies (32 atoms, 48 k-points, bands at 13 k-points): 2.2 min on 16 vCPUs (Intel Xeon).", "Together these used 8.0 vCPU-hours."]}}